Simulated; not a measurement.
{"formula": "FeIr3", "space_group": "Cmmm", "property": "orbital make-up of the electronic states", "method": {"name": "r²SCAN, with Löwdin's projections of the states", "program": "our DFT code", "known_error": "In our tests on 61 crystals, our DFT code and VASP agreed within 0.05 eV on a centre and 1 point on a share nine times in ten, but another choice of orbitals often changes a share by 10 to 60% of itself, and typically moves a centre by 0.1 eV, or by 0.3 for an early metal's d and 0.7 for a metal's p."}, "notes": ["Our DFT code projects the states on free atoms' orbitals, made orthogonal by Löwdin's method, and our own script averages over energy, so counts and shares are approximate.", "A shell's centre is the mean energy of the middle 80% of its filled states, over all its element's atoms, and its marks are the means around their 10% and 90% points. Its count includes its share of the bonds, so a formally empty shell has one too.", "Energies are from the Fermi level, and states are counted down to −12 eV. A shell may have gaps between its marks, so its centre is a mean and needn't be a level. Weight in a distant band can pull a mark far out, and the centre too.", "Densities of states are of both spins, and are converged to about 5%, except beside narrow peaks and in dips. Those at the Fermi level are averaged over about 0.1 eV, so beside a steep edge they take in its tail.", "The rest of the states lies in shells that aren't named, such as most elements' outer s, or in no orbital, as between the atoms. Most metals' empty p shells aren't projected on, so their neighbours' counts and shares take in part of that weight.", "These states are calculated without spin–orbit coupling, which would split Ir 5d.", "The remaining notes are on the crystal's structure and ground state.", "r²SCAN puts the magnetic metals Cr, Fe and Co too low in energy beside many of their compounds, so one that has been made can seem unstable, most of all where that element is among its competing phases.", "r²SCAN can give a metal moments that are too large, or that the real one lacks, and can choose the wrong order."], "values": {"filled_shells": {"Fe 3d": {"electrons_per_atom": 6.5, "centre_eV": -3.69, "lower_mark_eV": -5.9, "upper_mark_eV": -1.2}, "Ir 5d": {"electrons_per_atom": 7.9, "centre_eV": -3.69, "lower_mark_eV": -6.6, "upper_mark_eV": -0.9}}, "states_at_the_fermi_level_per_eV_per_atom": 0.8, "mean_states_per_eV_per_atom_in_ranges_from_the_fermi_level": {"−1.5 to 0 eV": 0.95, "−0.3 to 0 eV": 0.75, "0 to 0.3 eV": 0.87, "0 to 1.5 eV": 1.06}, "shares_at_the_fermi_level_percent": {"Ir 5d": 69, "Fe 3d": 22, "the rest": 10}, "states_at_the_fermi_level_per_eV_per_atom_of_its_element": {"Fe 3d": 0.69, "Ir 5d": 0.73}}, "structure": {"cell": {"a": 5.424, "b": 7.513, "c": 2.713}, "sites": [["Fe", "2a", 0, 0, 0], ["Ir", "2b", 0.5, 0, 0], ["Ir", "4f", 0.25, 0.25, 0.5]], "relaxed_in": "r²SCAN", "starting_structure": "a calculated one from the Alexandria database"}, "ground_state": {"method": "r²SCAN", "program": "our DFT code", "energy_above_hull_meV_per_atom": 7, "magnetic_order": "antiferromagnetic"}, "notes_on_the_results": {"notes": ["Within 1.5 eV of the Fermi level the density of states, per eV and atom and averaged over about 0.1 eV, is highest (1.73) at +1.35 eV. Within 1.5 eV of the Fermi level it is lowest (0.73) at +0.55 eV."]}, "run_times": {"this_property": ["Our DFT code, r²SCAN single point with density of states (8 atoms, 455 k-points, 2,592-point k-mesh for the density of states, spin-polarised): 31 s on 16 vCPUs (AMD EPYC)."]}}